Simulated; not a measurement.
{"formula": "TiTeSe", "space_group": "P2_1/m", "property": "plasma frequency and Fermi velocity", "method": {"name": "r²SCAN+rVV10", "program": "The DFT code and BoltzTraP2 26.3.1", "known_error": "In our tests on 28 metals, its plasma frequencies missed the measured ones by 13% in the median and were mostly too high, most of all in the magnets Fe and FeSn, at 1.7 and 2.6 times the measured."}, "notes": ["BoltzTraP2 interpolated the bands from 2743 irreducible k-points. The sums over the Fermi surface are at 300 K, without spin–orbit coupling. The plasma frequency is Drude's, unscreened. All electrons are taken to have one mean free path λ, which isn't calculated. Correlations that make electrons heavier are left out."], "values": {"plasma_frequency_eV": 1.81, "rms_fermi_velocity_1e5_m_per_s": 3.46, "resistivity_times_mean_free_path_1e-16_ohm_m2": 57.3, "lowest_plasma_frequency_eV": 0.79, "highest_plasma_frequency_eV": 2.2, "resistivity_times_mean_free_path_along_best_axis_1e-16_ohm_m2": 41.2, "resistivity_times_mean_free_path_along_worst_axis_1e-16_ohm_m2": 189}, "structure": {"cell": {"a": 6.356, "b": 3.648, "c": 6.516, "beta": 92.14}, "sites": [["Ti", "2e", 0.2357, 0.25, 0.0055], ["Te", "2e", 0.5921, 0.25, 0.2635], ["Se", "2e", 0.9071, 0.25, 0.7685]], "relaxed_in": "r²SCAN+rVV10", "starting_structure": "a calculated one from the Open Quantum Materials Database"}, "ground_state": {"method": "r²SCAN+rVV10", "program": "dft", "energy_above_hull_meV_per_atom": 12, "magnetic_order": "none"}, "notes_on_the_results": {"notes": ["The plasma frequency is 2.20 eV along b, 2.09 normal to the bc plane and 0.79 along c, with a root mean square of 1.81. On their own k-mesh, these sums have 0.26 states per eV and atom at the Fermi level.", "The resistivity times λ is 41.2 × 10⁻¹⁶ Ω m² at 2° from the normal to the bc plane, 43.8 along b and 189 at 2° from c, with a harmonic mean of 57.3.", "The remaining notes are on the crystal's structure and ground state.", "The crystal lies 12 meV per atom above another structure of this formula, one from the Materials Project in space group P3m1."]}, "run_times": {"this_property": ["r²SCAN+rVV10 single point with band energies, 8 runs (6 atoms, 288 k-points): from 4 s (bands at 138 k-points) to 13 s (bands at 396 k-points) on 16 vCPUs (AMD EPYC), summing to 72 s.", "BoltzTraP2, band interpolation and Boltzmann transport, 4 runs (6 atoms, 5 bands): from 3 s (138 irreducible k-points) to 51 s (2,743 irreducible k-points) on 4 vCPUs (AMD EPYC), summing to 67 s.", "Together these used 24 vCPU-minutes."]}}